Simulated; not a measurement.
{"formula": "Cs2AgBiCl6", "space_group": "Fm-3m", "property": "the elastic constants, and the bulk, shear and Young's moduli", "method": {"name": "small strains, starting from the crystal as relaxed in RPBE", "program": "our DFT code", "run_in": "RPBE", "as_run": ["Our DFT code strained the relaxed crystal, in RPBE."], "in_general": "The cell is strained slightly along each independent direction, its atoms are relaxed, and the elastic constants are read from the stresses, in the ground state's own method and magnetic order. The moduli are Hill's means for a dense polycrystal at 0 K. They say how a perfect crystal gives at first, and nothing of when it yields or breaks. Our DFT code, VASP or ABINIT gives the forces and stresses, and our own scripts fit the constants to them. Outside our DFT code they also relax the atoms, and they correct VASP's stress for its cutoff."}, "notes": ["Our DFT code strained the relaxed crystal, in RPBE."], "caution": "Some of these results are doubtful; see the notes after them.", "structure": {"cell": {"a": 11.275}, "sites": [["Cs", "8c", 0.25, 0.25, 0.25], ["Ag", "4a", 0, 0, 0], ["Bi", "4b", 0.5, 0.5, 0.5], ["Cl", "24e", 0.2547, 0, 0]], "relaxed_in": "RPBE", "starting_structure": "a measured one from the Crystallography Open Database"}, "values": {"bulk_modulus_in_GPa": 16, "shear_modulus_in_GPa": 3, "Young's_modulus_in_GPa": 9}, "notes_on_the_results": {"notes": ["Elastic constants in GPa (atoms relaxed under strains of about 1%): C₁₁ = 17.0, C₁₂ = 15.2, C₄₄ = 7.0.", "A polycrystal, by Hill's mean: bulk modulus 15.8 GPa, shear modulus 3.2 GPa, Young's modulus 9.0 GPa, Poisson's ratio 0.40. The crystal is so anisotropic that the mean is only a rough guide, since Reuss's and Voigt's bounds put the shear modulus between 1.9 and 4.6 GPa."]}, "run_times": {"this_calculation": ["Our DFT code, RPBE relaxation in a fixed cell for the elastic constants, 3 runs (10 atoms, 4×4×4 k-mesh): from 4 s (2 steps) to 22 s (5 steps) on 4 vCPUs (AMD EPYC), summing to 44 s."]}}